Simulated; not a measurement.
{"material": "amorphous As₁₉S₇₃Te₈", "family": "infrared chalcogenide glasses", "design": {"base": "S", "second": "Te", "second_percent": 8, "third": "As", "third_percent": 19, "fourth": null, "fourth_percent": 0}, "nominal_atomic_percent": {"As": 19.0, "S": 73.0, "Te": 8.0}, "method": "A learned potential (a NEP) cooled 6 melts of about 100 atoms (starting temperature 1200 K) at 0.7 K/ps, under 0.3 GPa, and another, PET-MAD, annealed them. r²SCAN+rVV10 then relaxed each glass's atoms and volume at 0 K. The melts were cooled under a load, which was chosen to bring six trial glasses near their measured densities. So fast a quench leaves more disorder than a real glass has, and the composition may really crystallise or unmix. VASP then calculated the cells in r²SCAN+rVV10 at one k-point, without spin. A cell counts as relaxed if no force is over 0.15 eV/Å. A learned potential proposes how the ions follow a strain or a field, and directions in which it slides are pinned. That can leave one cell's modulus a fifth too high. The moduli are Voigt's averages, an upper bound. Neighbours are counted within 0.4 Å of the sum of their covalent radii but not across four-membered rings, and their means are over the atoms. The mean bond length averages each kind of bond's median. The formation energy is from the elements' crystals and molecules, whose runs had their own cutoff and k-meshes, with no correction. The electrons' responses are plain r²SCAN's. The spectrum is of independent electrons on a finer mesh, with the empty bands raised by HSE06's shift. Tauc's line is fitted where α is 100,000 to 400,000 per cm. The index is at 1550 nm, from that spectrum alone. The index leaves out the defects' absorption, below the Tauc gap or under 0.25 eV in r²SCAN. A nearly gapless cell's index can be a fifth from the others'.", "check_against_measurements": {"summary": "Against measurements on chalcogenide films and glasses, this method's mean error, and its root-mean-square error in a change, were: density 3% low and 4% (32 cases, and 1 with no value); Young's modulus 14% low and 20% (32 cases); index 7% high and 11% (18 cases); dielectric constant κ 4% high and 24% (8 cases, and 2 with no value); Tauc gap 22% low and 29% (27 cases). Over amorphous materials of all sorts, they were 1% high and 2% for 50 bond lengths, and 1% high and 13% for 53 coordination numbers. Between like materials the Tauc gap did no better than predicting no change. There were too few cases to judge dielectric constant κ. No formation energy or thermal conductivity was compared.", "properties": {"density": {"bar": "met", "least_change_taken_as_resolved": "10%"}, "Young's modulus": {"bar": "missed, with an error in a change of 20%, against a bar of 13% and 44% for predicting no change", "least_change_taken_as_resolved": "22%"}, "refractive index": {"bar": "missed, with an error in a change of 11%, against a bar of 3.5% and 22% for predicting no change", "least_change_taken_as_resolved": "13%"}, "mean bond length": {"bar": "missed, with an error in a change of 2.7% among films, against a bar of 2% and 22% for predicting no change", "least_change_taken_as_resolved": "4%"}, "mean coordination number": {"bar": "missed, with an error in a change of 13% (15% among films), against a bar of 10% and 69% for predicting no change", "least_change_taken_as_resolved": "17%"}}, "failed": {"Tauc gap, between like materials": "an error in a change of 29%, against a bar of 9% and 24% for predicting no change"}}, "remarks": ["Tauc's line is fitted to the cells' mean r²SCAN spectrum of independent electrons, raised by that much, where α is 100,000 to 400,000 cm⁻¹."], "density_g_per_cm3": {"mean": 2.9, "standard_error": 0.015, "cells": 6}, "youngs_modulus_gpa": {"mean": 13.189, "standard_error": 0.502, "cells": 6}, "refractive_index": {"mean": 2.452, "standard_error": 0.014, "cells": 4}, "static_dielectric_constant": {"mean": 8.217, "standard_error": 0.264, "cells": 3}, "tauc_gap_ev": {"mean": 1.717, "standard_error": 0.03, "cells": 4}, "mean_coordination": {"mean": 2.22, "standard_error": 0.009, "cells": 6}, "mean_bond_length_angstrom": {"mean": 2.244, "standard_error": 0.003, "cells": 6}, "formation_energy_ev_per_atom": {"mean": 0.031, "standard_error": 0.004, "cells": 6}, "reuss_lower_bound_on_youngs_modulus_gpa": 11.481, "neighbours": {"As": {"S": {"number": 2.982, "median_distance_angstrom": 2.289}, "Te": {"number": 0.026, "median_distance_angstrom": 2.765}}, "S": {"As": {"number": 0.776, "median_distance_angstrom": 2.289}, "S": {"number": 0.973, "median_distance_angstrom": 2.048}, "Te": {"number": 0.244, "median_distance_angstrom": 2.46}}, "Te": {"As": {"number": 0.062, "median_distance_angstrom": 2.765}, "S": {"number": 2.229, "median_distance_angstrom": 2.46}, "Te": {"number": 0.125, "median_distance_angstrom": 2.769}}}, "spectrum": {"note": "Near and below the gap it includes the defect states that so fast a quench leaves.", "photon_energy_ev": [0.7, 1.2, 1.7, 2.2, 2.7, 3.2, 3.7, 4.2, 4.7], "epsilon_2": [0.002, 0.198, 0.452, 1.493, 2.693, 4.336, 5.715, 6.441, 6.677]}, "notes_on_the_results": {"remarks": ["Cell 2 gave no ions' response. The learned potential, which proposes the ions' moves, kept sliding into other minima.", "HSE06's highest filled and lowest empty levels at Γ, which may be a defect's, lie 1.78, 0.82, 1.30, 1.19 eV apart in the cells. It puts the six levels on each side of the gap 0.58 eV further apart, on average, than r²SCAN does.", "The cells' own indices are 2.433, 2.425, 2.483, 2.468, and those cells' mean density is 2.891 g/cm³."]}, "run_times": ["melt and quench on a learned NEP in LAMMPS, and an anneal on PET-MAD-S 1.6, 6 runs (97 to 103 atoms): 1,105 to 1,746 s each on 4 vCPUs (AMD EPYC).", "r²SCAN+rVV10 relaxation in VASP, 6 runs (97 to 103 atoms): 566 to 2,208 s each on 16 vCPUs (AMD EPYC, Intel Xeon).", "r²SCAN response to a field in VASP, 4 runs (97 to 103 atoms): 1,356 to 2,264 s each on 16 vCPUs (AMD EPYC, Intel Xeon).", "r²SCAN+rVV10 force constants in VASP, 3 runs (97 to 103 atoms): 512 to 791 s each on 16 vCPUs (AMD EPYC, Intel Xeon).", "r²SCAN+rVV10 elastic constants in VASP, 6 runs (97 to 103 atoms): 1,028 to 1,335 s each on 16 vCPUs (AMD EPYC).", "HSE06 levels in VASP, 4 runs (97 to 103 atoms): 158 to 235 s each on 16 vCPUs (AMD EPYC, Intel Xeon).", "r²SCAN optical spectrum in VASP, 4 runs (97 to 103 atoms): 563 to 695 s each on 16 vCPUs (AMD EPYC).", "r²SCAN+rVV10 force constants in VASP, with no result: 307 s on 16 vCPUs (AMD EPYC)."]}